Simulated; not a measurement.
{"formula": "Sr6Se5S", "space_group": "C2/m", "property": "orbital make-up of the electronic states", "method": {"name": "r²SCAN+rVV10, with Löwdin's projections of the states", "program": "our DFT code", "known_error": "In our tests on 61 crystals, our DFT code and VASP agreed within 0.05 eV on a centre and 1 point on a share nine times in ten, but another choice of orbitals often changes a share by 10 to 60% of itself, and typically moves a centre by 0.1 eV, or by 0.3 for an early metal's d and 0.7 for a metal's p."}, "notes": ["Our DFT code projects the states on free atoms' orbitals, made orthogonal by Löwdin's method, and our own script averages over energy, so counts and shares are approximate.", "A shell's centre is the mean energy of the middle 80% of its filled states, over all its element's atoms, and its marks are the means around their 10% and 90% points. Its count includes its share of the bonds, so a formally empty shell has one too.", "Energies are from the valence-band top, and states are counted down to −17 eV. A shell may have gaps between its marks, so its centre is a mean and needn't be a level. Weight in a distant band can pull a mark far out, and the centre too.", "The shares of the highest filled and the lowest empty state are means over any states that are degenerate with them. Those within 0.3 eV can differ, since a flatter band nearby can outweigh that state.", "The rest of the states lies in shells that aren't named, such as most elements' outer s, or in no orbital, as between the atoms. Most metals' empty p shells aren't projected on, so their neighbours' counts and shares take in part of that weight.", "The empty d shell of Sr is projected on for the shares, and not for the counts.", "The d shell of Sr is wide enough to take in part of the neighbours' states, so its weight in the filled states can be too high.", "These states are calculated without spin–orbit coupling, which would split Se 4p.", "The remaining notes are on the crystal's structure and ground state.", "The gap in r²SCAN+rVV10 is typically 20 to 30% too narrow, by our tests."], "structure": {"cell": {"a": 7.6, "b": 13.162, "c": 7.598, "beta": 109.48}, "sites": [["Sr", "4i", 0.2546, 0, 0.7468], ["Sr", "8j", 0.2464, 0.3361, 0.7473], ["Se", "2a", 0, 0, 0], ["Se", "4g", 0, 0.3324, 0], ["Se", "4h", 0, 0.1666, 0.5], ["S", "2d", 0, 0.5, 0.5]], "relaxed_in": "r²SCAN+rVV10", "starting_structure": "a calculated one from the Alexandria database"}, "values": {"filled_shells": {"Se 4p": {"electrons_per_atom": 5.5, "centre_eV": -1.15, "lower_mark_eV": -2.1, "upper_mark_eV": -0.5}, "S 3p": {"electrons_per_atom": 5.5, "centre_eV": -1.36, "lower_mark_eV": -2.1, "upper_mark_eV": -0.8}}, "shares_within_0.3_eV_of_the_valence_band_top_percent": {"Se 4p": 84, "S 3p": 9, "Sr 4d": 6, "the rest": 2}, "shares_within_0.3_eV_of_the_conduction_band_bottom_percent": {"Sr 4d": 95, "Se 4p": 2, "the rest": 3}, "shares_of_the_highest_filled_state_percent": {"Se 4p": 88, "S 3p": 11, "the rest": 1}, "shares_of_the_lowest_empty_state_percent": {"Sr 4d": 98, "the rest": 2}}, "ground_state": {"method": "r²SCAN+rVV10", "program": "our DFT code", "energy_above_hull_meV_per_atom": 4, "magnetic_order": "none"}, "run_times": {"this_property": ["Our DFT code, r²SCAN+rVV10 single point with density of states, 2 runs (12 atoms, 4×4×4 k-mesh, 648-point k-mesh for the density of states): 38 s each on 16 vCPUs (AMD EPYC).", "Of these, the runs added for the analysis of the shells (methods run: r²SCAN+rVV10) used 10 vCPU-minutes.", "Of these, the runs added for the analysis of the band edges (methods run: r²SCAN+rVV10) used 10 vCPU-minutes.", "A calculation may also rest on runs that weren't added for it."]}}